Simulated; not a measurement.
{"formula": "Cu3Ni4ZrO12", "space_group": "Im-3", "property": "relaxed structure and formation energy", "method": {"name": "r²SCAN+U (U = 3 eV on Cu and 2.4 eV on Ni)", "program": "dft", "known_error": "On oxides, oxysalts and halides of mono- and divalent Cu in our tests, each left out of the fit of its elements' energies, it missed measured formation enthalpies by 0.02 eV per atom on average. Its competing phases and elements may have used any of our builds. Put on one zero, their energies agreed within 0.13 meV per atom in nine of ten, but about one magnetic run in fifty ended in another state."}, "notes": ["A learned potential took the relaxation's first steps, and DFT finished it. No distortion of lower symmetry was looked for, except any that an order of spins or orbitals brings, so the crystal may be unstable against one.", "The hull is built from a list of measured and predicted phases of these elements, in the same method. Most of those were relaxed by a learned potential and then loosely by DFT, which in a few left the potential's cell as it was.", "The energies of the metals with a U, and of O₂, F₂ and Cl₂, each have a shift that is fitted to measured formation enthalpies.", "The states at the Fermi level are averaged over about 0.1 eV.", "Our list of phases has no other structure of this formula, so none was compared.", "r²SCAN+U can choose the wrong magnetic order, or give one to a crystal that really has none."], "caution": "Some of these results are doubtful; see the notes after them.", "values": {"formation_energy_eV_per_atom": -1.226, "energy_above_hull_meV_per_atom": 93, "band_gap_eV": 0.0, "states_at_fermi_level_per_eV_per_atom": 0.17, "unenhanced_sommerfeld_coefficient_mJ_per_K2_per_mol_of_atoms": 0.41, "density_g_per_cm3": 6.41, "volume_Å3_per_atom": 9.18, "magnetic_order": "ferromagnetic", "kind_of_order_is_decided_in_this_method": true, "net_moment_μB_per_formula_unit": 5.0, "dimensions_of_bonding": 3, "is_polar": false, "nearest_neighbours_Å": {"Cu–O": 1.89, "Ni–O": 1.92, "Zr–O": 2.44}, "neighbours": {"Cu": "4 O at 1.89 Å [CuO₄ square, angles 79 to 101°]", "Ni": "6 O at 1.92 Å [NiO₆ octahedron, angles 86 to 94°]", "Zr": "12 O at 2.44 Å [ZrO₁₂ icosahedron]", "O": "1 Cu at 1.89 Å, 2 Ni at 1.92 Å and 1 Zr at 2.44 Å"}, "shortest_distances_of_other_pairs_Å": {"Cu–Ni": 3.1, "Ni–Zr": 3.1, "Cu–Cu": 3.58, "Cu–Zr": 3.58, "Ni–Ni": 3.58}, "lowest_mixture_of_other_formulas": [{"formula": "Ni7O8", "space_group": "Fm-3m", "share_of_atoms": 0.429, "formation_energy_eV_per_atom": -1.166, "structure_is_from": "our own calculations"}, {"formula": "CuO", "space_group": "C2/c", "share_of_atoms": 0.3, "formation_energy_eV_per_atom": -0.813, "structure_is_from": "the Materials Project"}, {"formula": "ZrO2", "space_group": "P2_1/c", "share_of_atoms": 0.15, "formation_energy_eV_per_atom": -3.841, "structure_is_from": "the Materials Project"}, {"formula": "O2", "share_of_atoms": 0.121}], "energy_above_that_mixture_meV_per_atom": 93}, "structure": {"cell": {"a": 7.162}, "sites": [["Cu", "6b", 0, 0.5, 0.5], ["Ni", "8c", 0.25, 0.25, 0.25], ["Zr", "2a", 0, 0, 0], ["O", "24g", 0, 0.1671, 0.2963]], "relaxed_in": "r²SCAN+U (U = 3 eV on Cu and 2.4 eV on Ni)", "before_relaxation": {"source": "a calculated one from the Open Quantum Materials Database", "space_group": "Im-3", "cell": {"a": 7.162}, "sites": [["Cu", "6b", 0, 0.5, 0.5], ["Ni", "8c", 0.25, 0.25, 0.25], ["Zr", "2a", 0, 0, 0], ["O", "24g", 0, 0.1655, 0.2992]]}}, "notes_on_the_results": {"notes": ["Through its 4 O, Cu shares edges with 2 Zr, and corners with 8 Ni. Through its 6 O, Ni shares faces with 2 Zr, and corners with 6 Cu and 6 Ni (Ni–O–Ni 138°). Through its 12 O, Zr shares faces with 8 Ni, and edges with 6 Cu.", "The formation energy is relative to Cu's fitted energy, Ni's fitted energy, ω-Zr (not its usual form) and O₂'s fitted energy.", "The relaxed crystal is itself among the listed phases, one from OQMD.", "The Ni ions lie on a symmetry axis and, by a rough count from the net moment, may have their d level partly filled, and no run started from a Jahn–Teller distortion that alternates from ion to ion. So r²SCAN+U could have missed a gap that needs such a distortion, or an order of the orbitals or charges.", "Occupations of the d shells' natural orbitals, out of 1 for each spin, with U = 3 eV on Cu and 2.4 eV on Ni: Cu, majority 0.99 × 3, 0.98, 0.83 and minority 1.00, 0.99 × 2, 0.98, 0.50; Ni, majority 1.00, 0.99 × 2, 0.84 × 2 and minority 1.00, 0.99 × 2, 0.26 × 2.", "The electrons with a U may settle in several states, and this is the lowest that a search found in this cell.", "It has no gap, as the valence and conduction bands overlap, by at least 0.30 eV.", "The crystal comes out as a metal with its U, which suits insulators: a U favours moments, and an order of charges or orbitals that would open a gap can be missed."]}, "run_times": {"relaxation_and_ground_state": ["The learned potential PET-OMat, first guess at the structure, which DFT may not use (20 atoms): 12 s on 4 vCPUs (AMD EPYC).", "r²SCAN+U single point, 21 runs (20 atoms): from 9 s (6×6×6 k-mesh, light settings) to 63 s (4×4×4 k-mesh, spin-polarised) on 4 vCPUs (AMD EPYC), summing to 8.9 min.", "r²SCAN+U single point, 12 runs (spin-polarised): from 16 s (20 atoms, 6×6×6 k-mesh, light settings) to 1.7 min (40 atoms, 256 k-points) on 16 vCPUs (AMD EPYC), summing to 8.7 min.", "r²SCAN+U search for the lowest filling of the orbitals, 3 runs (20 atoms, 3×3×3 k-mesh, spin-polarised, light settings): 13 to 27 s each on 4 vCPUs (AMD EPYC), summing to 67 s.", "r²SCAN+U relaxation, 3 runs (spin-polarised): from 17 s (20 atoms, 6×6×6 k-mesh, 6 steps) to 3.5 min (40 atoms, 108 k-points, 9 steps) on 16 vCPUs (AMD EPYC), summing to 4.7 min.", "r²SCAN+U single point with band energies, 5 runs (20 atoms, 8×8×8 k-mesh, spin-polarised): from 16 s (bands at 25 k-points) to 36 s (bands at 212 k-points) on 16 vCPUs (AMD EPYC), summing to 1.9 min.", "Together these used 4.8 vCPU-hours."]}}